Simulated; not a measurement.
{"formula": "BaYZn4", "space_group": "P6/mmm", "property": "relaxed structure and formation energy", "method": {"name": "r²SCAN", "program": "dft", "known_error": "On alloys and other crystals with few anions or none in our tests, it missed measured formation enthalpies by 0.05 eV per atom and volumes by 1.5% on average. Its competing phases and elements may have used one too. Put on one zero, their energies agreed within 0.13 meV per atom in nine of ten, but about one magnetic run in fifty ended in another state."}, "notes": ["A learned potential took the relaxation's first steps, and DFT finished it. No distortion of lower symmetry was looked for, except any that an order of spins or orbitals brings, so the crystal may be unstable against one.", "The hull is built from a list of measured and predicted phases of these elements, in the same method. Most of those were relaxed by a learned potential and then loosely by DFT, which in a few left the potential's cell as it was.", "In our tests the cohesive energies of 22 transition metals missed by 0.4 eV per atom on average, and a compound carries its elements' errors in proportion.", "The states at the Fermi level are averaged over about 0.1 eV.", "The formation energy is relative to bcc Ba, hcp Y (ferromagnetic in r²SCAN, unlike the real metal; the moments lower that metal by about 40 meV per Y atom) and hcp Zn.", "Our list of phases has no other structure of this formula, so none was compared."], "structure": {"cell": {"a": 4.569, "c": 7.928}, "sites": [["Ba", "1a", 0, 0, 0], ["Y", "1b", 0, 0, 0.5], ["Zn", "4h", "1/3", "2/3", 0.3172]], "relaxed_in": "r²SCAN", "before_relaxation": {"source": "a guess, made by putting other elements into another crystal's structure, and relaxing or resizing it with learned potentials", "space_group": "P6/mmm", "cell": {"a": 4.541, "c": 7.961}, "sites": [["Ba", "1a", 0, 0, 0], ["Y", "1b", 0, 0, 0.5], ["Zn", "4h", "1/3", "2/3", 0.3123]]}}, "values": {"formation_energy_eV_per_atom": -0.357, "energy_above_hull_meV_per_atom": 0, "cohesive_energy_eV_per_atom": 2.36, "band_gap_eV": 0.0, "states_at_fermi_level_per_eV_per_atom": 0.67, "unenhanced_sommerfeld_coefficient_mJ_per_K2_per_mol_of_atoms": 1.59, "density_g_per_cm3": 5.65, "volume_Å3_per_atom": 23.89, "magnetic_order": "none", "dimensions_of_bonding": 3, "is_polar": false, "nearest_neighbours_Å": {"Zn–Zn": 2.64, "Y–Zn": 3.01, "Ba–Zn": 3.64}, "neighbours": {"Ba": "12 Zn at 3.64 Å and 2 Y at 3.96 Å", "Y": "12 Zn at 3.01 Å and 2 Ba at 3.96 Å", "Zn": "4 Zn (3 at 2.64 and 1 at 2.90 Å), 3 Y at 3.01 Å and 3 Ba at 3.64 Å"}, "lowest_mixture_of_other_formulas": [{"formula": "YZn2", "space_group": "Imma", "share_of_atoms": 0.5, "formation_energy_eV_per_atom": -0.453, "structure_is_by_analogy": true}, {"formula": "Ba2Zn3", "space_group": "Immm", "share_of_atoms": 0.357, "formation_energy_eV_per_atom": -0.215, "structure_is_from": "Alexandria"}, {"formula": "BaZn5", "space_group": "Cmcm", "share_of_atoms": 0.143, "formation_energy_eV_per_atom": -0.26, "structure_is_from": "the Materials Project"}], "energy_above_that_mixture_meV_per_atom": -17}, "notes_on_the_results": {"notes": ["The relaxed crystal is itself among the listed phases, one built by analogy with a form of YMgZn₄.", "No lower state came from starting with parallel spins."]}, "run_times": {"relaxation_and_ground_state": ["The learned potential PET-MAD, first guess at the structure, which DFT may not use (6 atoms): 15 s on 4 vCPUs (AMD EPYC).", "r²SCAN single point, 5 runs (6 atoms): from 7 s (320 k-points, light settings) to 12 s (320 k-points, spin-polarised, light settings) on 4 vCPUs (AMD EPYC), summing to 52 s.", "r²SCAN relaxation (6 atoms, 320 k-points, 5 steps): 15 s on 4 vCPUs (AMD EPYC).", "r²SCAN single point with band energies (6 atoms, 405 k-points, bands at 155 k-points): 23 s on 4 vCPUs (AMD EPYC).", "Together these used 7.0 vCPU-minutes."]}}